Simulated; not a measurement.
{"material": "amorphous Lu₀.₆Si₀.₄O₁.₇ on GaN", "family": "amorphous insulators on GaN and silicon carbide", "design": {"channel": "GaN", "host": "Lu", "guest": "Si", "share": 0.4, "nitrogen": 0}, "what": "one periodic stack of amorphous Lu₀.₆Si₀.₄O₁.₇ and GaN(0001), with two interfaces", "formula": "Ga120Lu24H18N120O77Si16", "method": "Quenched from the melt with the learned potential PET-MAD, and partly relaxed in r²SCAN with the channel's inner planes held. The barriers use this stack's line-up, HSE06 edges for the channel, and dielectric-dependent PBE0 edges for the vibrating glass. The channel is two mirrored halves, whose backs are capped with hydrogen and face each other across a gap.", "check_against_measurements": {"summary": "Barriers for holes were compared with 18 photoemission values from three groups, mostly of simple oxides on GaN. A change of insulator within one group's values was 0.63 eV off, against 1.03 eV for predicting no change, but among the metal oxides alone it was hardly better than predicting no change. Barriers for electrons failed the same check (1.6 eV off, no better than no change), and oxynitrides, the interface's own dipole and the other properties are unchecked.", "properties": {"barrier for holes": {"bar": "missed, with an error in a change of 0.63 eV, where 0.5 was allowed and predicting no change gives 1.03", "least_change_taken_as_resolved": "0.65 eV"}}, "failed": {"barrier for electrons": "an error in a change of 1.63 eV, against a bar of 0.50 and 1.60 for predicting no change"}}, "known_limit": "Against 12 measured cases on GaN and SiC, ten of this method's conduction edges were within about 0.8 eV, as often high as low. MgO's was about 3 eV too low, and that of an oxide of Al and Ti 1.5 eV too high. So a change in the barrier for electrons between insulators was no better than predicting none.", "caveats": ["By our own rule, a cell is partly crystallised if its cations' strongest Bragg peak is over half a perfect crystal's. Glassy ones have 0.15 to 0.4 of it, and some lie between.", "The hybrid's gaps of these glasses can miss those of real films by about 2 eV either way. Silica's is 9.9 eV against a measured 8.9 (Afanas'ev and Stesmans, 2000), and MgO's barriers on GaN are 2.3 eV for holes and 0.1 for electrons, against a measured 1.2 and 2.8 (Supardan and colleagues, 2019)."], "quench_ps": 13.8, "partly_crystallised": false, "strongest_bragg_peak_of_the_cations": 0.258, "barriers_ev": {"electrons": 2.441, "holes": 1.198}, "r2scan_gap_at_one_k_point_ev": 2.172, "largest_force_left_ev_angstrom": 0.098, "structure_from_learned_potential": {"lattice_angstrom": [[9.567, 5.524, 0.0], [-9.567, 5.524, 0.0], [0.0, 0.0, 46.611]], "sites_fractional": [["Ga", 0.9947, 0.499, 0.5978], ["Ga", 0.1613, 0.8335, 0.6036], ["Ga", 0.9891, 0.0013, 0.6029], ["Ga", 0.161, 0.3368, 0.6008], ["Ga", 0.3295, 0.6681, 0.5999], ["Ga", 0.3219, 0.1635, 0.6021], ["Ga", 0.4933, 0.5003, 0.6022], ["Ga", 0.6624, 0.8365, 0.6032], ["Ga", 0.4956, 0.0013, 0.6047], ["Ga", 0.6588, 0.3303, 0.5995], ["Ga", 0.8281, 0.6629, 0.6044], ["Ga", 0.8303, 0.17, 0.6009], ["N", 0.1623, 0.6685, 0.5878], ["N", 0.3283, 0.9991, 0.5886], ["N", 0.1568, 0.1665, 0.5887], ["N", 0.3293, 0.5013, 0.5867], ["N", 0.4966, 0.8361, 0.5888], ["N", 0.4915, 0.3321, 0.5886], ["N", 0.6638, 0.668, 0.5902], ["N", 0.8273, 0.0005, 0.5874], ["N", 0.6607, 0.1643, 0.5882], ["N", 0.8256, 0.4995, 0.5868], ["N", 0.9925, 0.8335, 0.5903], ["N", 0.9955, 0.3328, 0.5864], ["Ga", 0.1668, 0.6679, 0.5459], ["Ga", 0.3331, 0.9996, 0.5469], ["Ga", 0.1651, 0.1663, 0.5465], ["Ga", 0.3331, 0.5001, 0.5456], ["Ga", 0.5005, 0.8347, 0.5467], ["Ga", 0.4983, 0.3331, 0.5463], ["Ga", 0.6669, 0.6673, 0.5473], ["Ga", 0.8329, 0.9997, 0.5462], ["Ga", 0.6655, 0.1654, 0.5463], ["Ga", 0.8319, 0.5005, 0.5456], ["Ga", 0.999, 0.8332, 0.5474], ["Ga", 0.9995, 0.3325, 0.5452], ["N", 0.0, 0.5, 0.5325], ["N", 0.1667, 0.8333, 0.5325], ["N", 0.0, 0.0, 0.5325], ["N", 0.1667, 0.3333, 0.5325], ["N", 0.3333, 0.6667, 0.5325], ["N", 0.3333, 0.1667, 0.5325], ["N", 0.5, 0.5, 0.5325], ["N", 0.6667, 0.8333, 0.5325], ["N", 0.5, 0.0, 0.5325], ["N", 0.6667, 0.3333, 0.5325], ["N", 0.8333, 0.6667, 0.5325], ["N", 0.8333, 0.1667, 0.5325], ["Ga", 0.0, 0.5, 0.4905], ["Ga", 0.1667, 0.8333, 0.4905], ["Ga", 0.0, 0.0, 0.4905], ["Ga", 0.1667, 0.3333, 0.4905], ["Ga", 0.3333, 0.6667, 0.4905], ["Ga", 0.3333, 0.1667, 0.4905], ["Ga", 0.5, 0.5, 0.4905], ["Ga", 0.6667, 0.8333, 0.4905], ["Ga", 0.5, 0.0, 0.4905], ["Ga", 0.6667, 0.3333, 0.4905], ["Ga", 0.8333, 0.6667, 0.4905], ["Ga", 0.8333, 0.1667, 0.4905], ["N", 0.1667, 0.6667, 0.4768], ["N", 0.3333, 1.0, 0.4768], ["N", 0.1667, 0.1667, 0.4768], ["N", 0.3333, 0.5, 0.4768], ["N", 0.5, 0.8333, 0.4768], ["N", 0.5, 0.3333, 0.4768], ["N", 0.6667, 0.6667, 0.4768], ["N", 0.8333, 1.0, 0.4768], ["N", 0.6667, 0.1667, 0.4768], ["N", 0.8333, 0.5, 0.4768], ["N", 0.0, 0.8333, 0.4768], ["N", 1.0, 0.3333, 0.4768], ["Ga", 0.1667, 0.6667, 0.4348], ["Ga", 0.3333, 1.0, 0.4348], ["Ga", 0.1667, 0.1667, 0.4348], ["Ga", 0.3333, 0.5, 0.4348], ["Ga", 0.5, 0.8333, 0.4348], ["Ga", 0.5, 0.3333, 0.4348], ["Ga", 0.6667, 0.6667, 0.4348], ["Ga", 0.8333, 1.0, 0.4348], ["Ga", 0.6667, 0.1667, 0.4348], ["Ga", 0.8333, 0.5, 0.4348], ["Ga", 0.0, 0.8333, 0.4348], ["Ga", 1.0, 0.3333, 0.4348], ["N", 0.0, 0.5, 0.4211], ["N", 0.1667, 0.8333, 0.4211], ["N", 0.0, 0.0, 0.4211], ["N", 0.1667, 0.3333, 0.4211], ["N", 0.3333, 0.6667, 0.4211], ["N", 0.3333, 0.1667, 0.4211], ["N", 0.5, 0.5, 0.4211], ["N", 0.6667, 0.8333, 0.4211], ["N", 0.5, 0.0, 0.4211], ["N", 0.6667, 0.3333, 0.4211], ["N", 0.8333, 0.6667, 0.4211], ["N", 0.8333, 0.1667, 0.4211], ["Ga", 0.0, 0.5, 0.3791], ["Ga", 0.1667, 0.8333, 0.3791], ["Ga", 0.0, 0.0, 0.3791], ["Ga", 0.1667, 0.3333, 0.3791], ["Ga", 0.3333, 0.6667, 0.3791], ["Ga", 0.3333, 0.1667, 0.3791], ["Ga", 0.5, 0.5, 0.3791], ["Ga", 0.6667, 0.8333, 0.3791], ["Ga", 0.5, 0.0, 0.3791], ["Ga", 0.6667, 0.3333, 0.3791], ["Ga", 0.8333, 0.6667, 0.3791], ["Ga", 0.8333, 0.1667, 0.3791], ["N", 0.1667, 0.6667, 0.3653], ["N", 0.3333, 1.0, 0.3653], ["N", 0.1667, 0.1667, 0.3653], ["N", 0.3333, 0.5, 0.3653], ["N", 0.5, 0.8333, 0.3653], ["N", 0.5, 0.3333, 0.3653], ["N", 0.6667, 0.6667, 0.3653], ["N", 0.8333, 1.0, 0.3653], ["N", 0.6667, 0.1667, 0.3653], ["N", 0.8333, 0.5, 0.3653], ["N", 0.0, 0.8333, 0.3653], ["N", 1.0, 0.3333, 0.3653], ["H", 0.3333, 1.0, 0.3435], ["H", 0.1667, 0.1667, 0.3435], ["H", 0.3333, 0.5, 0.3435], ["H", 0.5, 0.8333, 0.3435], ["H", 0.6667, 0.6667, 0.3435], ["H", 0.6667, 0.1667, 0.3435], ["H", 0.8333, 0.5, 0.3435], ["H", 0.0, 0.8333, 0.3435], ["H", 1.0, 0.3333, 0.3435], ["Ga", 0.0016, 0.4993, 0.9979], ["Ga", 0.1757, 0.8321, 0.0033], ["Ga", 0.0041, 0.9991, 0.0029], ["Ga", 0.1665, 0.3326, 0.9996], ["Ga", 0.3392, 0.6677, 0.9988], ["Ga", 0.3371, 0.1687, 0.0011], ["Ga", 0.5044, 0.4971, 0.0001], ["Ga", 0.6719, 0.8364, 0.9988], ["Ga", 0.5057, 0.0029, 0.0023], ["Ga", 0.6699, 0.3315, 0.0027], ["Ga", 0.8348, 0.6614, 0.9984], ["Ga", 0.8393, 0.1666, 0.0011], ["N", 0.1708, 0.662, 0.0138], ["N", 0.3382, 0.0035, 0.0155], ["N", 0.1678, 0.1677, 0.0146], ["N", 0.3381, 0.5005, 0.0121], ["N", 0.5059, 0.8325, 0.0139], ["N", 0.5023, 0.3334, 0.0152], ["N", 0.6706, 0.6682, 0.0121], ["N", 0.8356, 0.998, 0.0145], ["N", 0.6736, 0.1666, 0.0143], ["N", 0.8379, 0.5012, 0.0141], ["N", 0.0025, 0.8282, 0.0128], ["N", 0.0023, 0.3343, 0.014], ["Ga", 0.1669, 0.6646, 0.0557], ["Ga", 0.3342, 0.0012, 0.0567], ["Ga", 0.1672, 0.1676, 0.0561], ["Ga", 0.334, 0.5003, 0.0551], ["Ga", 0.5008, 0.8325, 0.0557], ["Ga", 0.4999, 0.3334, 0.0564], ["Ga", 0.6675, 0.6672, 0.055], ["Ga", 0.8328, 0.9996, 0.0562], ["Ga", 0.6678, 0.1667, 0.0563], ["Ga", 0.835, 0.5009, 0.0557], ["Ga", 0.9997, 0.8317, 0.0558], ["Ga", 0.0005, 0.334, 0.0556], ["N", 0.0, 0.5, 0.0695], ["N", 0.1667, 0.8333, 0.0695], ["N", 0.0, 0.0, 0.0695], ["N", 0.1667, 0.3333, 0.0695], ["N", 0.3333, 0.6667, 0.0695], ["N", 0.3333, 0.1667, 0.0695], ["N", 0.5, 0.5, 0.0695], ["N", 0.6667, 0.8333, 0.0695], ["N", 0.5, 0.0, 0.0695], ["N", 0.6667, 0.3333, 0.0695], ["N", 0.8333, 0.6667, 0.0695], ["N", 0.8333, 0.1667, 0.0695], ["Ga", 0.0, 0.5, 0.1114], ["Ga", 0.1667, 0.8333, 0.1114], ["Ga", 0.0, 0.0, 0.1114], ["Ga", 0.1667, 0.3333, 0.1114], ["Ga", 0.3333, 0.6667, 0.1114], ["Ga", 0.3333, 0.1667, 0.1114], ["Ga", 0.5, 0.5, 0.1114], ["Ga", 0.6667, 0.8333, 0.1114], ["Ga", 0.5, 0.0, 0.1114], ["Ga", 0.6667, 0.3333, 0.1114], ["Ga", 0.8333, 0.6667, 0.1114], ["Ga", 0.8333, 0.1667, 0.1114], ["N", 0.1667, 0.6667, 0.1252], ["N", 0.3333, 1.0, 0.1252], ["N", 0.1667, 0.1667, 0.1252], ["N", 0.3333, 0.5, 0.1252], ["N", 0.5, 0.8333, 0.1252], ["N", 0.5, 0.3333, 0.1252], ["N", 0.6667, 0.6667, 0.1252], ["N", 0.8333, 1.0, 0.1252], ["N", 0.6667, 0.1667, 0.1252], ["N", 0.8333, 0.5, 0.1252], ["N", 0.0, 0.8333, 0.1252], ["N", 1.0, 0.3333, 0.1252], ["Ga", 0.1667, 0.6667, 0.1672], ["Ga", 0.3333, 1.0, 0.1672], ["Ga", 0.1667, 0.1667, 0.1672], ["Ga", 0.3333, 0.5, 0.1672], ["Ga", 0.5, 0.8333, 0.1672], ["Ga", 0.5, 0.3333, 0.1672], ["Ga", 0.6667, 0.6667, 0.1672], ["Ga", 0.8333, 1.0, 0.1672], ["Ga", 0.6667, 0.1667, 0.1672], ["Ga", 0.8333, 0.5, 0.1672], ["Ga", 0.0, 0.8333, 0.1672], ["Ga", 1.0, 0.3333, 0.1672], ["N", 0.0, 0.5, 0.1809], ["N", 0.1667, 0.8333, 0.1809], ["N", 0.0, 0.0, 0.1809], ["N", 0.1667, 0.3333, 0.1809], ["N", 0.3333, 0.6667, 0.1809], ["N", 0.3333, 0.1667, 0.1809], ["N", 0.5, 0.5, 0.1809], ["N", 0.6667, 0.8333, 0.1809], ["N", 0.5, 0.0, 0.1809], ["N", 0.6667, 0.3333, 0.1809], ["N", 0.8333, 0.6667, 0.1809], ["N", 0.8333, 0.1667, 0.1809], ["Ga", 0.0, 0.5, 0.2229], ["Ga", 0.1667, 0.8333, 0.2229], ["Ga", 0.0, 0.0, 0.2229], ["Ga", 0.1667, 0.3333, 0.2229], ["Ga", 0.3333, 0.6667, 0.2229], ["Ga", 0.3333, 0.1667, 0.2229], ["Ga", 0.5, 0.5, 0.2229], ["Ga", 0.6667, 0.8333, 0.2229], ["Ga", 0.5, 0.0, 0.2229], ["Ga", 0.6667, 0.3333, 0.2229], ["Ga", 0.8333, 0.6667, 0.2229], ["Ga", 0.8333, 0.1667, 0.2229], ["N", 0.1667, 0.6667, 0.2366], ["N", 0.3333, 1.0, 0.2366], ["N", 0.1667, 0.1667, 0.2366], ["N", 0.3333, 0.5, 0.2366], ["N", 0.5, 0.8333, 0.2366], ["N", 0.5, 0.3333, 0.2366], ["N", 0.6667, 0.6667, 0.2366], ["N", 0.8333, 1.0, 0.2366], ["N", 0.6667, 0.1667, 0.2366], ["N", 0.8333, 0.5, 0.2366], ["N", 0.0, 0.8333, 0.2366], ["N", 1.0, 0.3333, 0.2366], ["H", 0.3333, 1.0, 0.2585], ["H", 0.1667, 0.1667, 0.2585], ["H", 0.3333, 0.5, 0.2585], ["H", 0.5, 0.8333, 0.2585], ["H", 0.6667, 0.6667, 0.2585], ["H", 0.6667, 0.1667, 0.2585], ["H", 0.8333, 0.5, 0.2585], ["H", 0.0, 0.8333, 0.2585], ["H", 1.0, 0.3333, 0.2585], ["Si", 0.7676, 0.171, 0.8628], ["O", 0.451, 0.3444, 0.7468], ["O", 0.4742, 0.7462, 0.8862], ["O", 0.4593, 0.5028, 0.6408], ["Lu", 0.1162, 0.6752, 0.8379], ["Lu", 0.39, 0.6009, 0.8017], ["O", 0.9009, 0.0372, 0.9149], ["O", 0.9321, 0.6003, 0.8714], ["Si", 0.5137, 0.3957, 0.7792], ["O", 0.2249, 0.5057, 0.7458], ["O", 0.1633, 0.3438, 0.9602], ["O", 0.6346, 0.3482, 0.784], ["O", 0.174, 0.3873, 0.6393], ["O", 0.196, 0.4075, 0.7989], ["Lu", 0.2956, 0.5434, 0.8773], ["O", 0.4688, 0.9981, 0.8114], ["O", 0.2975, 0.1522, 0.6409], ["O", 0.1171, 0.6402, 0.6966], ["O", 0.9856, 0.8481, 0.7015], ["Lu", 0.5819, 0.4807, 0.8744], ["O", 0.2639, 0.8546, 0.8647], ["O", 0.413, 0.4801, 0.8432], ["O", 0.9615, 0.5984, 0.7518], ["O", 0.983, 0.4526, 0.8377], ["O", 0.1448, 0.3469, 0.9016], ["O", 0.5567, 0.2039, 0.7176], ["O", 0.617, 0.0548, 0.8728], ["Lu", 0.1281, 0.9824, 0.668], ["O", 0.6677, 0.3343, 0.6401], ["Lu", 0.0711, 0.996, 0.7355], ["Si", 0.2136, 0.789, 0.8966], ["O", 0.2995, 0.6551, 0.8377], ["O", 0.8493, 0.4455, 0.6832], ["O", 0.4961, 0.9893, 0.9635], ["Si", 0.3412, 0.3112, 0.8354], ["O", 0.8985, 0.1465, 0.8606], ["O", 0.9584, 0.0034, 0.6443], ["Lu", 0.0002, 0.342, 0.934], ["O", 0.9065, 0.0577, 0.8023], ["O", 0.7075, 0.4179, 0.8475], ["O", 0.2198, 0.1431, 0.9087], ["O", 0.525, 0.4863, 0.9591], ["O", 0.8897, 0.0297, 0.7373], ["Si", 0.819, 0.0186, 0.6533], ["Lu", 0.5796, 0.0269, 0.7189], ["Lu", 0.8077, 0.3708, 0.7546], ["O", 0.9892, 0.9841, 0.9623], ["O", 0.0291, 0.2766, 0.7029], ["Lu", 0.7831, 0.9138, 0.7762], ["O", 0.8236, 0.6139, 0.6436], ["O", 0.7119, 0.4732, 0.7277], ["O", 0.9929, 0.4867, 0.9593], ["O", 0.217, 0.8452, 0.9643], ["O", 0.849, 0.167, 0.6401], ["O", 0.801, 0.6193, 0.9578], ["Lu", 0.239, 0.7076, 0.7364], ["O", 0.5715, 0.8313, 0.8097], ["Si", 0.5553, 0.3504, 0.7198], ["Si", 0.1315, 0.3702, 0.766], ["Lu", 0.0559, 0.4406, 0.6747], ["O", 0.4687, 0.3556, 0.6929], ["Si", 0.6596, 0.4654, 0.949], ["O", 0.4123, 0.8276, 0.7107], ["O", 0.3588, 0.7621, 0.7779], ["O", 0.9116, 0.8156, 0.7668], ["O", 0.9716, 0.3383, 0.7731], ["O", 0.7901, 0.036, 0.6881], ["O", 0.3465, 0.8827, 0.9179], ["O", 0.6824, 0.8803, 0.6418], ["O", 0.1545, 0.8263, 0.6427], ["Lu", 0.4632, 0.1801, 0.6661], ["Lu", 0.0657, 0.147, 0.8825], ["O", 0.9569, 0.4699, 0.6365], ["Si", 0.3614, 0.8534, 0.9513], ["Lu", 0.9833, 0.2535, 0.8181], ["Lu", 0.3191, 0.8264, 0.6679], ["O", 0.7126, 0.8658, 0.9573], ["O", 0.3158, 0.1745, 0.9626], ["Lu", 0.5629, 0.2212, 0.8238], ["O", 0.3178, 0.9973, 0.6875], ["O", 0.1737, 0.132, 0.7018], ["Lu", 0.4681, 0.8716, 0.8523], ["O", 0.5435, 0.5496, 0.7854], ["O", 0.4335, 0.2654, 0.8556], ["Si", 0.0139, 0.7487, 0.7703], ["O", 0.6565, 0.3352, 0.9641], ["O", 0.7539, 0.2142, 0.8296], ["O", 0.8283, 0.3188, 0.8827], ["O", 0.1538, 0.8532, 0.7516], ["Si", 0.8626, 0.0067, 0.9479], ["O", 0.0437, 0.726, 0.8027], ["O", 0.1701, 0.6264, 0.896], ["Si", 0.4987, 0.9013, 0.7891], ["Lu", 0.1729, 0.9951, 0.9395], ["Si", 0.8587, 0.442, 0.8583], ["Lu", 0.5769, 0.7143, 0.9191], ["Si", 0.8893, 0.1425, 0.7147], ["O", 0.1765, 0.2328, 0.8425], ["Lu", 0.267, 0.3375, 0.7137], ["O", 0.7256, 0.6991, 0.8944], ["O", 0.3958, 0.2882, 0.8035], ["O", 0.8657, 0.1478, 0.9613], ["Si", 0.8174, 0.4665, 0.6502], ["O", 0.1511, 0.2442, 0.7536], ["O", 0.6072, 0.9801, 0.7629], ["Lu", 0.8768, 0.6586, 0.9102], ["O", 0.4383, 0.5018, 0.9047], ["O", 0.4828, 0.0081, 0.644], ["O", 0.091, 0.8195, 0.9091], ["O", 0.6725, 0.4541, 0.9147], ["Lu", 0.9203, 0.6386, 0.7067], ["O", 0.7923, 0.202, 0.7278], ["O", 0.3308, 0.6587, 0.6405], ["Lu", 0.3097, 0.3304, 0.933], ["O", 0.2882, 0.5022, 0.685], ["O", 0.3683, 0.7116, 0.9588], ["Si", 0.3277, 0.5135, 0.6513]]}, "structure_after_r2scan": {"lattice_angstrom": [[9.567, 5.524, 0.0], [-9.567, 5.524, 0.0], [0.0, 0.0, 46.611]], "sites_fractional": [["Ga", 0.9983, 0.4992, 0.5983], ["Ga", 0.167, 0.8356, 0.6051], ["Ga", 0.9933, 0.0011, 0.6011], ["Ga", 0.1633, 0.3374, 0.6008], ["Ga", 0.3334, 0.6687, 0.6008], ["Ga", 0.3254, 0.1635, 0.6021], ["Ga", 0.4958, 0.5002, 0.6021], ["Ga", 0.6654, 0.8359, 0.6021], ["Ga", 0.4975, 0.0008, 0.6035], ["Ga", 0.664, 0.3322, 0.599], ["Ga", 0.8314, 0.6636, 0.6038], ["Ga", 0.8323, 0.1687, 0.6006], ["N", 0.1661, 0.6698, 0.5887], ["N", 0.3299, 0.9994, 0.5882], ["N", 0.1614, 0.1683, 0.5885], ["N", 0.3319, 0.5021, 0.5868], ["N", 0.4989, 0.8352, 0.5884], ["N", 0.4951, 0.3325, 0.5887], ["N", 0.6662, 0.6668, 0.5897], ["N", 0.8304, 0.0007, 0.5866], ["N", 0.664, 0.1653, 0.5878], ["N", 0.8305, 0.5006, 0.5866], ["N", 0.9978, 0.8332, 0.5902], ["N", 0.9978, 0.333, 0.5865], ["Ga", 0.1675, 0.6684, 0.5465], ["Ga", 0.3329, 0.9994, 0.5469], ["Ga", 0.1661, 0.167, 0.5464], ["Ga", 0.3333, 0.5005, 0.5458], ["Ga", 0.5003, 0.8343, 0.5466], ["Ga", 0.4986, 0.3331, 0.5465], ["Ga", 0.6671, 0.6669, 0.5472], ["Ga", 0.8331, 1.0, 0.5457], ["Ga", 0.6659, 0.1655, 0.5462], ["Ga", 0.8327, 0.5006, 0.5455], ["Ga", 0.0001, 0.8329, 0.5474], ["Ga", 0.9998, 0.3327, 0.5454], ["N", 0.0, 0.5, 0.5325], ["N", 0.1667, 0.8333, 0.5325], ["N", 0.0, 0.0, 0.5325], ["N", 0.1667, 0.3333, 0.5325], ["N", 0.3333, 0.6667, 0.5325], ["N", 0.3333, 0.1667, 0.5325], ["N", 0.5, 0.5, 0.5325], ["N", 0.6667, 0.8333, 0.5325], ["N", 0.5, 0.0, 0.5325], ["N", 0.6667, 0.3333, 0.5325], ["N", 0.8333, 0.6667, 0.5325], ["N", 0.8333, 0.1667, 0.5325], ["Ga", 0.0, 0.5, 0.4905], ["Ga", 0.1667, 0.8333, 0.4905], ["Ga", 0.0, 0.0, 0.4905], ["Ga", 0.1667, 0.3333, 0.4905], ["Ga", 0.3333, 0.6667, 0.4905], ["Ga", 0.3333, 0.1667, 0.4905], ["Ga", 0.5, 0.5, 0.4905], ["Ga", 0.6667, 0.8333, 0.4905], ["Ga", 0.5, 0.0, 0.4905], ["Ga", 0.6667, 0.3333, 0.4905], ["Ga", 0.8333, 0.6667, 0.4905], ["Ga", 0.8333, 0.1667, 0.4905], ["N", 0.1667, 0.6667, 0.4768], ["N", 0.3333, 1.0, 0.4768], ["N", 0.1667, 0.1667, 0.4768], ["N", 0.3333, 0.5, 0.4768], ["N", 0.5, 0.8333, 0.4768], ["N", 0.5, 0.3333, 0.4768], ["N", 0.6667, 0.6667, 0.4768], ["N", 0.8333, 1.0, 0.4768], ["N", 0.6667, 0.1667, 0.4768], ["N", 0.8333, 0.5, 0.4768], ["N", 0.0, 0.8333, 0.4768], ["N", 1.0, 0.3333, 0.4768], ["Ga", 0.1667, 0.6667, 0.4348], ["Ga", 0.3333, 1.0, 0.4348], ["Ga", 0.1667, 0.1667, 0.4348], ["Ga", 0.3333, 0.5, 0.4348], ["Ga", 0.5, 0.8333, 0.4348], ["Ga", 0.5, 0.3333, 0.4348], ["Ga", 0.6667, 0.6667, 0.4348], ["Ga", 0.8333, 1.0, 0.4348], ["Ga", 0.6667, 0.1667, 0.4348], ["Ga", 0.8333, 0.5, 0.4348], ["Ga", 0.0, 0.8333, 0.4348], ["Ga", 1.0, 0.3333, 0.4348], ["N", 0.0, 0.5, 0.4211], ["N", 0.1667, 0.8333, 0.4211], ["N", 0.0, 0.0, 0.4211], ["N", 0.1667, 0.3333, 0.4211], ["N", 0.3333, 0.6667, 0.4211], ["N", 0.3333, 0.1667, 0.4211], ["N", 0.5, 0.5, 0.4211], ["N", 0.6667, 0.8333, 0.4211], ["N", 0.5, 0.0, 0.4211], ["N", 0.6667, 0.3333, 0.4211], ["N", 0.8333, 0.6667, 0.4211], ["N", 0.8333, 0.1667, 0.4211], ["Ga", 0.0, 0.5, 0.3791], ["Ga", 0.1667, 0.8333, 0.3791], ["Ga", 0.0, 0.0, 0.3791], ["Ga", 0.1667, 0.3333, 0.3791], ["Ga", 0.3333, 0.6667, 0.3791], ["Ga", 0.3333, 0.1667, 0.3791], ["Ga", 0.5, 0.5, 0.3791], ["Ga", 0.6667, 0.8333, 0.3791], ["Ga", 0.5, 0.0, 0.3791], ["Ga", 0.6667, 0.3333, 0.3791], ["Ga", 0.8333, 0.6667, 0.3791], ["Ga", 0.8333, 0.1667, 0.3791], ["N", 0.1667, 0.6667, 0.3653], ["N", 0.3333, 1.0, 0.3653], ["N", 0.1667, 0.1667, 0.3653], ["N", 0.3333, 0.5, 0.3653], ["N", 0.5, 0.8333, 0.3653], ["N", 0.5, 0.3333, 0.3653], ["N", 0.6667, 0.6667, 0.3653], ["N", 0.8333, 1.0, 0.3653], ["N", 0.6667, 0.1667, 0.3653], ["N", 0.8333, 0.5, 0.3653], ["N", 0.0, 0.8333, 0.3653], ["N", 1.0, 0.3333, 0.3653], ["H", 0.3333, 1.0, 0.3435], ["H", 0.1667, 0.1667, 0.3435], ["H", 0.3333, 0.5, 0.3435], ["H", 0.5, 0.8333, 0.3435], ["H", 0.6667, 0.6667, 0.3435], ["H", 0.6667, 0.1667, 0.3435], ["H", 0.8333, 0.5, 0.3435], ["H", 0.0, 0.8333, 0.3435], ["H", 1.0, 0.3333, 0.3435], ["Ga", 0.9999, 0.5004, 0.9986], ["Ga", 0.1751, 0.8317, 0.0037], ["Ga", 0.0027, 0.9997, 0.0028], ["Ga", 0.1651, 0.3341, 0.9991], ["Ga", 0.3387, 0.6673, 0.9993], ["Ga", 0.3355, 0.1682, 0.001], ["Ga", 0.502, 0.4962, 0.0002], ["Ga", 0.6703, 0.8359, 0.9988], ["Ga", 0.5051, 0.0031, 0.0015], ["Ga", 0.6686, 0.3309, 0.0027], ["Ga", 0.8322, 0.6604, 0.9982], ["Ga", 0.8391, 0.1669, 0.9992], ["N", 0.1707, 0.662, 0.0142], ["N", 0.3385, 0.0039, 0.0155], ["N", 0.1667, 0.1687, 0.0144], ["N", 0.3369, 0.5001, 0.0125], ["N", 0.5051, 0.8332, 0.014], ["N", 0.5009, 0.3328, 0.0152], ["N", 0.669, 0.6678, 0.0122], ["N", 0.8345, 0.9991, 0.0141], ["N", 0.6737, 0.1662, 0.0138], ["N", 0.8354, 0.5012, 0.0144], ["N", 0.0012, 0.8281, 0.0126], ["N", 0.0002, 0.3334, 0.0136], ["Ga", 0.167, 0.6646, 0.0558], ["Ga", 0.3347, 0.0015, 0.0565], ["Ga", 0.1671, 0.168, 0.0559], ["Ga", 0.3337, 0.5001, 0.0551], ["Ga", 0.5007, 0.8329, 0.0556], ["Ga", 0.4997, 0.3333, 0.0563], ["Ga", 0.6672, 0.6672, 0.055], ["Ga", 0.8326, 0.0001, 0.0559], ["Ga", 0.668, 0.1664, 0.0558], ["Ga", 0.8345, 0.5009, 0.0557], ["Ga", 0.9993, 0.8316, 0.0556], ["Ga", 0.9999, 0.3334, 0.0552], ["N", 0.0, 0.5, 0.0695], ["N", 0.1667, 0.8333, 0.0695], ["N", 0.0, 0.0, 0.0695], ["N", 0.1667, 0.3333, 0.0695], ["N", 0.3333, 0.6667, 0.0695], ["N", 0.3333, 0.1667, 0.0695], ["N", 0.5, 0.5, 0.0695], ["N", 0.6667, 0.8333, 0.0695], ["N", 0.5, 0.0, 0.0695], ["N", 0.6667, 0.3333, 0.0695], ["N", 0.8333, 0.6667, 0.0695], ["N", 0.8333, 0.1667, 0.0695], ["Ga", 0.0, 0.5, 0.1114], ["Ga", 0.1667, 0.8333, 0.1114], ["Ga", 0.0, 0.0, 0.1114], ["Ga", 0.1667, 0.3333, 0.1114], ["Ga", 0.3333, 0.6667, 0.1114], ["Ga", 0.3333, 0.1667, 0.1114], ["Ga", 0.5, 0.5, 0.1114], ["Ga", 0.6667, 0.8333, 0.1114], ["Ga", 0.5, 0.0, 0.1114], ["Ga", 0.6667, 0.3333, 0.1114], ["Ga", 0.8333, 0.6667, 0.1114], ["Ga", 0.8333, 0.1667, 0.1114], ["N", 0.1667, 0.6667, 0.1252], ["N", 0.3333, 1.0, 0.1252], ["N", 0.1667, 0.1667, 0.1252], ["N", 0.3333, 0.5, 0.1252], ["N", 0.5, 0.8333, 0.1252], ["N", 0.5, 0.3333, 0.1252], ["N", 0.6667, 0.6667, 0.1252], ["N", 0.8333, 1.0, 0.1252], ["N", 0.6667, 0.1667, 0.1252], ["N", 0.8333, 0.5, 0.1252], ["N", 0.0, 0.8333, 0.1252], ["N", 1.0, 0.3333, 0.1252], ["Ga", 0.1667, 0.6667, 0.1672], ["Ga", 0.3333, 1.0, 0.1672], ["Ga", 0.1667, 0.1667, 0.1672], ["Ga", 0.3333, 0.5, 0.1672], ["Ga", 0.5, 0.8333, 0.1672], ["Ga", 0.5, 0.3333, 0.1672], ["Ga", 0.6667, 0.6667, 0.1672], ["Ga", 0.8333, 1.0, 0.1672], ["Ga", 0.6667, 0.1667, 0.1672], ["Ga", 0.8333, 0.5, 0.1672], ["Ga", 0.0, 0.8333, 0.1672], ["Ga", 1.0, 0.3333, 0.1672], ["N", 0.0, 0.5, 0.1809], ["N", 0.1667, 0.8333, 0.1809], ["N", 0.0, 0.0, 0.1809], ["N", 0.1667, 0.3333, 0.1809], ["N", 0.3333, 0.6667, 0.1809], ["N", 0.3333, 0.1667, 0.1809], ["N", 0.5, 0.5, 0.1809], ["N", 0.6667, 0.8333, 0.1809], ["N", 0.5, 0.0, 0.1809], ["N", 0.6667, 0.3333, 0.1809], ["N", 0.8333, 0.6667, 0.1809], ["N", 0.8333, 0.1667, 0.1809], ["Ga", 0.0, 0.5, 0.2229], ["Ga", 0.1667, 0.8333, 0.2229], ["Ga", 0.0, 0.0, 0.2229], ["Ga", 0.1667, 0.3333, 0.2229], ["Ga", 0.3333, 0.6667, 0.2229], ["Ga", 0.3333, 0.1667, 0.2229], ["Ga", 0.5, 0.5, 0.2229], ["Ga", 0.6667, 0.8333, 0.2229], ["Ga", 0.5, 0.0, 0.2229], ["Ga", 0.6667, 0.3333, 0.2229], ["Ga", 0.8333, 0.6667, 0.2229], ["Ga", 0.8333, 0.1667, 0.2229], ["N", 0.1667, 0.6667, 0.2366], ["N", 0.3333, 1.0, 0.2366], ["N", 0.1667, 0.1667, 0.2366], ["N", 0.3333, 0.5, 0.2366], ["N", 0.5, 0.8333, 0.2366], ["N", 0.5, 0.3333, 0.2366], ["N", 0.6667, 0.6667, 0.2366], ["N", 0.8333, 1.0, 0.2366], ["N", 0.6667, 0.1667, 0.2366], ["N", 0.8333, 0.5, 0.2366], ["N", 0.0, 0.8333, 0.2366], ["N", 1.0, 0.3333, 0.2366], ["H", 0.3333, 1.0, 0.2585], ["H", 0.1667, 0.1667, 0.2585], ["H", 0.3333, 0.5, 0.2585], ["H", 0.5, 0.8333, 0.2585], ["H", 0.6667, 0.6667, 0.2585], ["H", 0.6667, 0.1667, 0.2585], ["H", 0.8333, 0.5, 0.2585], ["H", 0.0, 0.8333, 0.2585], ["H", 1.0, 0.3333, 0.2585], ["Si", 0.7546, 0.1561, 0.8651], ["O", 0.4578, 0.3822, 0.7489], ["O", 0.454, 0.7303, 0.8884], ["O", 0.4598, 0.4977, 0.6408], ["Lu", 0.0979, 0.6618, 0.8375], ["Lu", 0.3737, 0.5917, 0.8052], ["O", 0.8867, 0.0025, 0.914], ["O", 0.9245, 0.5886, 0.8733], ["Si", 0.5151, 0.4116, 0.7824], ["O", 0.2122, 0.4873, 0.7452], ["O", 0.1619, 0.3517, 0.9599], ["O", 0.6344, 0.3644, 0.7871], ["O", 0.1761, 0.3888, 0.6393], ["O", 0.178, 0.3965, 0.7987], ["Lu", 0.2805, 0.5274, 0.879], ["O", 0.4472, 0.9897, 0.8145], ["O", 0.3048, 0.1509, 0.6412], ["O", 0.1217, 0.6405, 0.697], ["O", 0.9935, 0.8515, 0.7005], ["Lu", 0.5653, 0.4696, 0.875], ["O", 0.233, 0.8202, 0.8683], ["O", 0.3924, 0.4649, 0.8449], ["O", 0.9623, 0.5906, 0.753], ["O", 0.9626, 0.4394, 0.8374], ["O", 0.1356, 0.3293, 0.9014], ["O", 0.569, 0.2282, 0.7364], ["O", 0.6109, 0.0366, 0.8773], ["Lu", 0.1237, 0.9871, 0.6675], ["O", 0.6772, 0.3402, 0.6395], ["Lu", 0.0658, 0.9953, 0.7366], ["Si", 0.1905, 0.7584, 0.9006], ["O", 0.2785, 0.6382, 0.8404], ["O", 0.8518, 0.4499, 0.6837], ["O", 0.4968, 0.9864, 0.9626], ["Si", 0.3249, 0.298, 0.8357], ["O", 0.8885, 0.1368, 0.8612], ["O", 0.968, 0.0028, 0.6417], ["Lu", 0.0089, 0.3678, 0.9324], ["O", 0.8933, 0.0432, 0.8021], ["O", 0.6945, 0.4063, 0.8503], ["O", 0.2091, 0.1282, 0.9089], ["O", 0.5154, 0.4791, 0.9594], ["O", 0.88, 0.0235, 0.7382], ["Si", 0.8262, 0.0125, 0.652], ["Lu", 0.5375, 0.0252, 0.7254], ["Lu", 0.7905, 0.3575, 0.7534], ["O", 0.9854, 0.9838, 0.9626], ["O", 0.018, 0.2698, 0.7046], ["Lu", 0.7682, 0.901, 0.7757], ["O", 0.8315, 0.6182, 0.6426], ["O", 0.718, 0.4881, 0.7279], ["O", 0.9861, 0.4941, 0.9604], ["O", 0.2186, 0.8438, 0.9651], ["O", 0.8488, 0.1596, 0.6395], ["O", 0.7896, 0.6156, 0.9578], ["Lu", 0.2317, 0.6916, 0.7384], ["O", 0.5465, 0.8203, 0.8155], ["Si", 0.559, 0.3617, 0.7248], ["Si", 0.1167, 0.353, 0.7658], ["Lu", 0.0585, 0.4384, 0.6763], ["O", 0.4743, 0.3392, 0.6958], ["Si", 0.6503, 0.4591, 0.9495], ["O", 0.4089, 0.8117, 0.7139], ["O", 0.3449, 0.7523, 0.7806], ["O", 0.9029, 0.8052, 0.7647], ["O", 0.9532, 0.3152, 0.7709], ["O", 0.8178, 0.0196, 0.6863], ["O", 0.3348, 0.864, 0.9181], ["O", 0.6909, 0.8736, 0.6404], ["O", 0.1725, 0.8407, 0.6446], ["Lu", 0.4805, 0.1895, 0.6638], ["Lu", 0.053, 0.129, 0.8826], ["O", 0.9634, 0.4719, 0.6371], ["Si", 0.3603, 0.8487, 0.9516], ["Lu", 0.9666, 0.2379, 0.8183], ["Lu", 0.3361, 0.8323, 0.6705], ["O", 0.7073, 0.8627, 0.9578], ["O", 0.3093, 0.1672, 0.9627], ["Lu", 0.5529, 0.2183, 0.824], ["O", 0.3945, 0.0263, 0.6932], ["O", 0.1836, 0.1279, 0.7023], ["Lu", 0.4497, 0.8622, 0.8562], ["O", 0.5459, 0.564, 0.7908], ["O", 0.4183, 0.2517, 0.8552], ["Si", 0.008, 0.7424, 0.7703], ["O", 0.6514, 0.3306, 0.9642], ["O", 0.7332, 0.1964, 0.8322], ["O", 0.82, 0.3075, 0.8843], ["O", 0.1481, 0.8466, 0.7512], ["Si", 0.8572, 0.0013, 0.9472], ["O", 0.0352, 0.7286, 0.8032], ["O", 0.1484, 0.5948, 0.9035], ["Si", 0.4824, 0.892, 0.7936], ["Lu", 0.1629, 0.9845, 0.9403], ["Si", 0.8458, 0.4294, 0.8602], ["Lu", 0.5652, 0.7052, 0.9201], ["Si", 0.8751, 0.127, 0.7136], ["O", 0.1595, 0.2147, 0.8416], ["Lu", 0.2688, 0.3339, 0.7156], ["O", 0.7052, 0.686, 0.8925], ["O", 0.3869, 0.2924, 0.8034], ["O", 0.8659, 0.1477, 0.9589], ["Si", 0.8257, 0.4727, 0.6506], ["O", 0.1444, 0.2299, 0.754], ["O", 0.5942, 0.9719, 0.768], ["Lu", 0.8585, 0.6539, 0.9101], ["O", 0.427, 0.4904, 0.9058], ["O", 0.4843, 0.0071, 0.6422], ["O", 0.0755, 0.7982, 0.913], ["O", 0.6618, 0.4472, 0.9152], ["Lu", 0.9271, 0.6431, 0.7083], ["O", 0.7609, 0.1728, 0.7224], ["O", 0.3393, 0.6607, 0.6416], ["Lu", 0.2974, 0.3179, 0.9332], ["O", 0.2894, 0.4937, 0.6855], ["O", 0.3682, 0.7076, 0.9594], ["Si", 0.3304, 0.5113, 0.652]]}, "definitions": "The barrier for holes is the channel's valence edge less the insulator's, and that for electrons is the insulator's conduction edge less the channel's. By our own rule, the glass's valence edge passes over one filled level for every 20 anions, which in oxides usually puts it 0.2 to 0.7 eV under the highest, and with nitrogen can put it further. Its conduction edge passes over up to as many empty levels that are spread over fewer than ten atoms.", "run_times": ["r²SCAN and HSE06 on the channel's crystal (4 atoms): 11 s on 16 vCPUs (Intel Xeon).", "melt, quench and vibrations of the glass with PET-MAD, 6 runs (108 atoms): 1,813 to 1,977 s each on 4 vCPUs (AMD EPYC, Intel Xeon).", "r²SCAN relaxation of the glass in the DFT code, 6 runs (108 atoms): 291 to 791 s each on 16 vCPUs (AMD EPYC).", "levels of the glass in the DFT code, once with HSE06 and twice with dielectric-dependent PBE0, 6 runs (108 atoms): 370 to 721 s each on 16 vCPUs (AMD EPYC, Intel Xeon).", "melt and quench of the insulator on the channel with PET-MAD, 10 runs (285 atoms): 726 to 1,690 s each on 16 vCPUs (AMD EPYC, Intel Xeon).", "r²SCAN relaxation of the stack in the DFT code, 10 runs (375 atoms): 449 to 918 s each on 16 vCPUs (AMD EPYC, Intel Xeon)."]}